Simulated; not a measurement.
{"formula": "Cs2RbIF6", "space_group": "P-1", "property": "relaxed structure and formation energy", "method": {"name": "r²SCAN", "program": "dft", "known_error": "On oxides and halides in our tests, it missed measured formation enthalpies by 0.07 eV per atom and volumes by 1% on average. Its competing phases and elements may have used any of our builds. Put on one zero, their energies agreed within 0.13 meV per atom in nine of ten, but about one magnetic run in fifty ended in another state."}, "notes": ["The values with spin–orbit coupling rest on a further run, with no atom moved. All the others leave it out.", "The hull is built from a list of measured and predicted phases of these elements, in the same method. Most of those were relaxed by a learned potential and then loosely by DFT, which in a few left the potential's cell as it was.", "A label such as F1 counts that element's sites, in the structure's order.", "The formation energy is relative to bcc Cs, bcc Rb, solid I₂ and F₂ molecules.", "Our list of phases has no other structure of this formula, so none was compared.", "The gap of a halide in r²SCAN is typically 25 to 35% too narrow, by our tests.", "With spin–orbit coupling a gap in r²SCAN is usually too narrow, so it needn't be nearer the real one than the gap without."], "structure": {"cell": {"a": 5.584, "b": 5.847, "c": 7.606, "alpha": 105.58, "beta": 102.52, "gamma": 94.12}, "sites": [["Cs", "2i", 0.2506, 0.7423, 0.4929], ["Rb", "1a", 0, 0, 0], ["I", "1e", 0.5, 0.5, 0], ["F", "2i", 0.1569, 0.5348, 0.862], ["F", "2i", 0.206, 0.1922, 0.3784], ["F", "2i", 0.4411, 0.144, 0.8644]], "relaxed_in": "r²SCAN", "before_relaxation": {"source": "a calculated one from the Alexandria database", "space_group": "P-1", "cell": {"a": 5.686, "b": 6.271, "c": 7.972, "alpha": 110.17, "beta": 105.89, "gamma": 91.52}, "sites": [["Cs", "2i", 0.2456, 0.7543, 0.5033], ["Rb", "1a", 0, 0, 0], ["I", "1e", 0.5, 0.5, 0], ["F", "2i", 0.1567, 0.5512, 0.8652], ["F", "2i", 0.2151, 0.1727, 0.3893], ["F", "2i", 0.3958, 0.1536, 0.889]]}}, "values": {"formation_energy_eV_per_atom": -2.351, "energy_above_hull_meV_per_atom": 44, "cohesive_energy_eV_per_atom": 3.22, "band_gap_eV": 3.58, "gap_is_direct": false, "least_direct_gap_eV": 3.72, "density_g_per_cm3": 4.25, "volume_Å3_per_atom": 23.13, "magnetic_order": "none", "formation_energy_with_spin_orbit_eV_per_atom": -2.35, "band_gap_with_spin_orbit_eV": 3.44, "least_direct_gap_with_spin_orbit_eV": 3.61, "dimensions_of_bonding": 3, "is_polar": false, "nearest_neighbours_Å": {"I–F": 2.03, "Rb–F": 2.74, "Cs–F": 2.94}, "neighbours": {"Cs": "8 F (6 at 2.94 to 3.09 and 2 at 3.46 to 3.69 Å) [2 more F at 4.42 to 4.52 Å]", "Rb": "8 F at 2.74 to 3.31 Å [2 more F at 3.66 Å]", "I": "4 F at 2.03 Å [IF₄ square]", "F1": "1 I at 2.03 Å, 1 Rb at 2.91 Å and 2 Cs at 3.09 and 3.46 Å", "F2": "1 Rb at 2.74 Å and 4 Cs (2 at 2.94, 1 at 3.00 and 1 at 3.07 Å)", "F3": "1 I at 2.03 Å, 2 Rb at 3.02 and 3.31 Å and 2 Cs at 3.07 and 3.69 Å"}, "shortest_distances_of_other_pairs_Å": {"Cs–Cs": 3.88}, "lowest_mixture_of_other_formulas": [{"formula": "Rb3IF8", "space_group": "P6_3mc", "share_of_atoms": 0.4, "formation_energy_eV_per_atom": -2.378, "structure_is_by_analogy": true}, {"formula": "CsF", "space_group": "Fm-3m", "share_of_atoms": 0.233, "formation_energy_eV_per_atom": -2.856, "structure_is_from": "the Materials Project"}, {"formula": "CsIF2", "space_group": "R-3m", "share_of_atoms": 0.2, "formation_energy_eV_per_atom": -2.009, "structure_is_from": "OQMD"}, {"formula": "Cs2IF7", "space_group": "C2/c", "share_of_atoms": 0.167, "formation_energy_eV_per_atom": -2.253, "structure_is_from": "Alexandria"}], "energy_above_that_mixture_meV_per_atom": 44}, "notes_on_the_results": {"notes": ["DFT reaches this structure both by itself and after a learned potential has taken the relaxation's first steps. No distortion of lower symmetry was looked for, except any that an order of spins or orbitals brings, so the crystal may be unstable against one.", "No moments survive from a start with parallel spins.", "The band gap is indirect, from the zone-boundary point k = (0, 0, 0.5) to the zone-boundary point k = (0.5, 0, 0). The least direct gap lies at a point near k = (0.46, 0.03, −0.03). Here k is in the reciprocal axes of the conventional cell."]}, "run_times": {"relaxation_and_ground_state": ["The learned potential PET-MAD, first guess at the structure, which DFT may not use (10 atoms): 13 s on 4 vCPUs (AMD EPYC).", "r²SCAN single point, 3 runs (10 atoms): from 9 s (36 k-points) to 22 s (45 k-points, spin-polarised) on 4 vCPUs (Intel Xeon), summing to 53 s.", "r²SCAN single point (10 atoms, 200 k-points): 9 s on 16 vCPUs (Intel Xeon).", "r²SCAN relaxation, 3 runs (10 atoms): from 5 s (36 k-points, 2 steps) to 11 s (48 k-points, 6 steps) on 16 vCPUs (Intel Xeon), summing to 25 s.", "r²SCAN single point with band energies (10 atoms, 48 k-points, bands at 155 k-points): 8 s on 16 vCPUs (Intel Xeon).", "r²SCAN single point with band energies, 2 runs (10 atoms, 48 k-points): 15 s (bands at 15 k-points) and 20 s (bands at 51 k-points) on 4 vCPUs (Intel Xeon).", "r²SCAN+SOC single point with band energies, 2 runs (10 atoms, 36 k-points): 8 s (bands at 14 k-points) and 12 s (with a search for the band edges over many further k-points) on 16 vCPUs (Intel Xeon).", "Together these used 23 vCPU-minutes."]}}